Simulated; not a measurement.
{"formula": "Ba2Ac2Mn4O11", "space_group": "Cmmm", "property": "effective masses", "method": {"name": "r²SCAN+U without spin–orbit coupling or phonons, as the bare bands' conductivity masses, averaged over each edge's carriers at 300 K", "program": "The DFT code and BoltzTraP2 26.3.1", "known_error": "We have no test on magnets, whose masses depend strongly on the functional and the U."}, "notes": ["A carrier's mass is the harmonic mean over directions.", "The distance to the next band is the least at one k-point, among the states within 0.1 eV of the edge.", "The moments are held in their order, which a real crystal may have lost at 300 K. Another order, even of nearly the same energy, can halve or double a heavy mass.", "Values are capped at 50 mₑ. A heavier mass is only rough, and the interpolation's noise can make it far too light.", "These masses can depend strongly on the U, and with the same U two codes differed by a quarter in one of our tests. Real carriers in such a crystal may hop as small polarons, which are left out.", "The remaining notes are on the crystal's structure and ground state.", "In our tests on oxides, the gap in r²SCAN with a U missed measured ones by 0.5 eV on average, and was about as often too wide as too narrow.", "r²SCAN+U can choose the wrong magnetic order, or give one to a crystal that really has none."], "caution": "Some of these results are doubtful; see the notes after them.", "values": {"electron_mass_mₑ": 0.64, "electron_masses_by_direction_mₑ": {"along c": 0.24, "along a": 2.3, "along b": "over 50"}, "electron_density_of_states_mass_mₑ": 1.4, "effective_density_of_conduction_states_at_300_K_per_cm3": 4.2e+19, "distance_to_the_next_conduction_band_of_its_spin_eV": 0.24, "hole_mass_mₑ": 0.79, "hole_masses_by_direction_mₑ": {"along a": 0.28, "along c": 4.8, "along b": "over 50"}, "hole_density_of_states_mass_mₑ": 4.9, "effective_density_of_valence_states_at_300_K_per_cm3": 2.7e+20, "distance_to_the_next_valence_band_of_its_spin_eV": 0.0}, "structure": {"cell": {"a": 8.29, "b": 15.704, "c": 3.909}, "sites": [["Ba", "4e", 0.25, 0.25, 0], ["Mn", "4j", 0, 0.1241, 0.5], ["Mn", "4j", 0, 0.3738, 0.5], ["Ac", "4g", 0.2645, 0, 0], ["O", "2c", 0.5, 0, 0.5], ["O", "4i", 0, 0.0985, 0], ["O", "4i", 0, 0.3803, 0], ["O", "4j", 0, 0.2539, 0.5], ["O", "8q", 0.2289, 0.1114, 0.5]], "relaxed_in": "r²SCAN+U (U = 1.7 eV on Mn)", "starting_structure": "a guess, made by putting other elements into another crystal's structure, and relaxing or resizing it with learned potentials"}, "ground_state": {"method": "r²SCAN+U", "program": "dft", "energy_above_hull_meV_per_atom": 0, "magnetic_order": "antiferromagnetic"}, "notes_on_the_results": {"notes": ["Electrons: 0.24 mₑ along c, 2.27 along a and 67 along b, with a harmonic mean of 0.64. Their density-of-states mass, with all bands and valleys, is 1.40 mₑ. At the edge's own wavevector, the next band of its spin lies 0.38 eV higher. Among the states within 0.1 eV of the edge, that vertical distance falls to about 0.24 eV.", "Holes: 0.28 mₑ along a, 4.78 along c and 450 along b, with a harmonic mean of 0.79. Their density-of-states mass, with all bands and valleys, is 4.93 mₑ. Two bands of one spin meet at the edge, to within 5 meV.", "The gap of these bands, 0.24 eV, is well under HSE06's, 1.50, but HSE06 can overstate the gaps of such compounds, so either may be the nearer.", "The real crystal may be a metal, without these band edges.", "The magnetic cell is twice as large as the crystal's primitive cell. That folds the bands, so the next band can be the same one, brought from another wavevector."]}, "run_times": {"this_property": ["r²SCAN+U single point with band energies, 9 runs (38 atoms, 200 k-points, spin-polarised): from 3.0 min (bands at 1 k-point) to 11 min (bands at 246 k-points) on 16 vCPUs (Intel Xeon), summing to 61 min.", "BoltzTraP2, band interpolation and Boltzmann transport (38 atoms, 8 bands, 636 irreducible k-points): 10 s on 4 vCPUs (AMD EPYC).", "Together these used 16 vCPU-hours."]}}